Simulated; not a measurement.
{"formula": "ZnInGaTe2Se2", "space_group": "C2", "property": "Seebeck coefficient against doping and temperature", "of": {"carriers": "electrons"}, "method": {"name": "Boltzmann equation at a constant relaxation time, on r²SCAN's bands with spin–orbit coupling and without rVV10", "program": "The DFT code and BoltzTraP2 26.3.1", "known_error": "In our only tests with gaps over 1 eV in r²SCAN, on three oxides and TiCoSb, whose gaps reach 2.2 eV, it fell short of all 14 measured coefficients, typically by a third."}, "notes": ["BoltzTraP2 interpolated the bands from 332 k-points that symmetry leaves distinct, and misses further points near the edges by about 1 meV.", "Each mass is that of one parabolic band with as many electrons and the same conductivity or Seebeck coefficient.", "The values without an axis are for grains of all orientations side by side. In so low a symmetry the axes are the conductivity's principal ones, which are found anew at each doping and temperature.", "While one sign of carrier conducts, the coefficient depends on how the relaxation time changes with energy, and not on its length. The second set of values has scattering in proportion to the density of states, which in doped crystals missed measurements by more, nearly always falling short, and sometimes had the wrong sign.", "Doping only moves the Fermi level in the static crystal's bands, which is crude at 10²¹ per cm³. Phonon drag and polarons are left out, and whether the crystal can be so doped or so heated isn't calculated.", "The remaining notes are on the crystal's structure and ground state.", "The gap in r²SCAN+rVV10 is typically 20 to 30% too narrow, by our tests.", "With spin–orbit coupling a gap in r²SCAN+rVV10 is usually too narrow, so it needn't be nearer the real one than the gap without."], "caution": "Some of these results are doubtful; see the notes after them.", "values": {"net_doping_per_cm3": [1e+18, 1e+19, 1e+20, 1e+21], "seebeck_coefficient_microvolt_per_K": {"300 K": [-341, -164, -49, null], "600 K": [-441, -250, -96, null], "900 K": [-502, -308, -140, null]}, "seebeck_coefficient_with_scattering_by_density_of_states_microvolt_per_K": {"300 K": [-270, -108, -20, null], "600 K": [-371, -185, -46, null], "900 K": [-428, -236, -72, null]}, "seebeck_coefficient_by_axis_microvolt_per_K": {"best conducting": {"300 K": [-340, -163, -51, null], "600 K": [-442, -251, -99, null], "900 K": [-506, -312, -145, null]}, "second": {"300 K": [-334, -158, -50, null], "600 K": [-434, -243, -97, null], "900 K": [-506, -311, -142, null]}, "third": {"300 K": [-351, -170, -47, null], "600 K": [-447, -254, -90, null], "900 K": [-492, -298, -129, null]}}, "conductivity_over_relaxation_time_1e18_per_ohm_m_s": {"300 K": [0.12, 1.2, 11, null], "600 K": [0.12, 1.2, 10, null], "900 K": [0.11, 1.1, 9.4, null]}, "conductivity_over_relaxation_time_by_axis_1e18_per_ohm_m_s": {"best conducting": {"300 K": [0.16, 1.5, 13, null], "600 K": [0.15, 1.5, 13, null], "900 K": [0.14, 1.4, 12, null]}, "second": {"300 K": [0.11, 1.1, 9.4, null], "600 K": [0.1, 1.0, 9.0, null], "900 K": [0.093, 0.93, 8.4, null]}, "third": {"300 K": [0.098, 1.0, 8.7, null], "600 K": [0.099, 0.99, 8.3, null], "900 K": [0.091, 0.89, 7.5, null]}}, "undoped_seebeck_coefficient_microvolt_per_K": {"600 K": -396, "900 K": -329}, "undoped_seebeck_coefficient_with_scattering_by_density_of_states_microvolt_per_K": {"600 K": -710, "900 K": -569}, "undoped_seebeck_coefficient_by_axis_microvolt_per_K": {"best conducting": {"600 K": -86, "900 K": -133}, "second": {"600 K": -625, "900 K": -444}, "third": {"600 K": -855, "900 K": -621}}, "undoped_conductivity_over_relaxation_time_1e18_per_ohm_m_s": {"600 K": 2.5e-05, "900 K": 0.0026}, "undoped_conductivity_over_relaxation_time_by_axis_1e18_per_ohm_m_s": {"best conducting": {"600 K": 3.9e-05, "900 K": 0.004}, "second": {"600 K": 1.9e-05, "900 K": 0.002}, "third": {"600 K": 1.7e-05, "900 K": 0.0019}}, "undoped_carriers_of_each_sign_per_cm3": {"600 K": 150000000000000.0, "900 K": 1.8e+16}, "fermi_level_above_the_conduction_band_bottom_eV": {"300 K": [-0.03, 0.05, 0.22, null], "600 K": [-0.13, 0.0, 0.21, null], "900 K": [-0.25, -0.06, 0.18, null]}, "conductivity_mass_in_electron_masses": {"300 K": [0.23, 0.23, 0.27, null], "600 K": [0.24, 0.24, 0.28, null], "900 K": [0.26, 0.27, 0.3, null]}, "seebeck_mass_in_electron_masses": {"300 K": [0.3, 0.32, 0.36, null], "600 K": [0.33, 0.34, 0.37, null], "900 K": [0.36, 0.36, 0.4, null]}, "highest_power_factor_over_relaxation_time_1e10_W_per_m_K2_s": {"300 K": 3.5, "600 K": 9.7, "900 K": 21}, "doping_at_that_power_factor_per_cm3": {"300 K": 2e+19, "600 K": 5e+19, "900 K": 6e+20}, "seebeck_coefficient_at_that_power_factor_microvolt_per_K": {"300 K": -122, "600 K": -132, "900 K": -75}, "with_a_coefficient_of_at_least_100_microvolt_per_K": {"highest_power_factor_over_relaxation_time_1e10_W_per_m_K2_s": {"900 K": 19}, "doping_at_that_power_factor_per_cm3": {"900 K": 2e+20}, "seebeck_coefficient_at_that_power_factor_microvolt_per_K": {"900 K": -101}}, "gap_of_these_bands_eV": 1.21}, "structure": {"cell": {"a": 8.259, "b": 11.351, "c": 5.954, "beta": 133.82}, "sites": [["Zn", "2a", 0, 0, 0], ["In", "2a", 0, 0.503, 0], ["Ga", "2b", 0, 0.7655, 0.5], ["Te", "4c", 0.2184, 0.1463, 0.4764], ["Se", "4c", 0.2372, 0.8701, 0.9943]], "relaxed_in": "r²SCAN+rVV10", "starting_structure": "a calculated one from the Open Quantum Materials Database"}, "ground_state": {"method": "r²SCAN+rVV10", "program": "dft", "energy_above_hull_meV_per_atom": 28, "magnetic_order": "none"}, "notes_on_the_results": {"notes": ["The bands have a gap of 1.21 eV, against a gap of 1.35 eV without spin–orbit coupling.", "Within 0.3 eV of their bottom, the conduction bands have minima at the zone-boundary point k = (1, 0, −0.5) (one valley) and at Γ (one valley, 0.04 eV higher). Here k is in the reciprocal axes of the conventional cell. Valleys with a barrier of under 15 meV between them count as one.", "The undoped values hang on the gap, and the coefficient above all on the assumption that electrons and holes have the same relaxation time. At 600 and 900 K they hold only for a perfect crystal, since a real one's defects can outnumber so few carriers. At 600 K the coefficient can be tens of μV/K off, since the sums count no state over 18 kT from the Fermi level. At 300 K the gap is too wide for the sums to give them.", "A null Seebeck coefficient at one doping is where the Fermi level would lie over 0.5 eV beyond the gap, which wasn't calculated.", "The highest power factor is sought among the dopings of 10¹⁷ to 10²¹ per cm³ that give the coefficient the carriers' own sign, and leave the Fermi level within 0.5 eV of the gap. At 900 K it is still rising at one of those limits. At 900 K its coefficient is under 100 μV/K in size, so the carriers' own conduction of heat would leave a poor thermoelectric."]}, "run_times": {"this_property": ["r²SCAN single point, 2 runs (7 atoms): 15 s (48 k-points) and 21 s (200 k-points) on 4 vCPUs (AMD EPYC).", "r²SCAN single point with band energies, 2 runs (7 atoms, 48 k-points): 17 s (bands at 35 k-points) and 27 s (bands at 109 k-points) on 4 vCPUs (AMD EPYC).", "r²SCAN+SOC single point with band energies, 4 runs (7 atoms, 48 k-points): from 11 s (bands at 10 k-points) to 38 s (bands at 140 k-points) on 16 vCPUs (Intel Xeon), summing to 1.8 min.", "BoltzTraP2, band interpolation and Boltzmann transport (7 atoms, 12 bands, 332 irreducible k-points): 18 s on 4 vCPUs (Intel Xeon).", "BoltzTraP2, band interpolation and search for valleys (7 atoms, 12 bands, 332 irreducible k-points): 15 s on 4 vCPUs (Intel Xeon).", "Together these used 36 vCPU-minutes."]}}